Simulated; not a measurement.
{"material": "amorphous Be₀.₅Lu₀.₅O₀.₇₆N₀.₃₃ on Si", "family": "amorphous insulators on silicon, germanium and other cubic channels", "design": {"channel": "Si", "host": "Be", "guest": "Lu", "share": 0.5, "nitrogen": 0.3}, "what": "band alignment of amorphous Be₀.₅Lu₀.₅O₀.₇₆N₀.₃₃ and Si(001), as the mean of 10 stacks", "method": "A stack is periodic, with two abrupt interfaces on Si(001), and has no native oxide, interlayer, hydrogen or fixed charge. The insulator has just enough extra anions to take the electrons of the faces' cut bonds. The insulator was melted and quenched between the faces by the learned potential PET-MAD, with every mass set to 25 u, under restraints that keep the channel whole, its back bonds free of anions, the anions apart and the film unpolarised. Then r²SCAN relaxed it for up to about eight steps at one k-point, with the channel's inner planes held, and lined up the two sides by the potentials at their atoms. The insulator's edges are medians over 6 cells of the glass alone, which PET-MAD quenched and r²SCAN relaxed. They are from PBE0 with 1/ε∞ of exact exchange, in one snapshot of PET-MAD's zero-point and 300 K vibrations. The channel's edges are HSE06's at r²SCAN's lattice, with the valence edge raised as spin–orbit coupling raises r²SCAN's. The code is our DFT code, but for the channel's lattice and spin–orbit shift and the glass's ε∞, which are VASP's. The optical permittivity is from r²SCAN in VASP.", "check_against_measurements": {"summary": "This method failed its check, against internal photoemission from one group on 12 channels and photoemission from seven groups on silicon. Between channels, a change in the insulator's conduction edge over the channel's valence edge was 0.68 eV off (root mean square), where 0.5 was allowed and predicting no change gives 0.70. A change of insulator was 0.69 eV off for electrons, against 0.64, and 0.87 for holes, against 0.92. Without silica, both were about twice as far off as predicting no change. Against internal photoemission, the conduction edges of insulators other than silica lay 0.5 eV too low on silicon, on average, and 0.5 eV too high on germanium. Barriers for holes were 0.7 eV too high on average, and Al₂O₃'s and HfO₂'s on silicon 0.9 to 2.3 eV too high. Nine of the alloy channels weren't compared, SiGe among them. The channel's gap, which the barrier for electrons subtracts, is unchecked, as are the density, the permittivity and the bonds.", "properties": {}}, "caveats": ["The potential feels no long-range field, and it sets where the ions near the interface end up, and so the interface's dipole. Melting eight pairs again in r²SCAN moved their mean barriers by up to 0.7 eV, and the standard errors leave that out.", "A stack has a gap if r²SCAN gives it over 0.3 eV at its one k-point. The others are averaged in, and the mean is unsound if they are the majority.", "By our own rule, a cell is partly crystallised if its cations' strongest Bragg peak is over half a perfect crystal's. Glassy ones have 0.15 to 0.4 of it, and some lie between.", "The hybrid's gaps of these glasses can miss those of real films by about 2 eV either way. Silica's is 9.9 eV against a measured 8.9 (Afanas'ev and Stesmans, 2000)."], "against_photoemission": "This very pair wasn't compared. In the check's LaLuO₃ on Si, the insulator's conduction edge over the channel's valence edge is 0.12 eV below one group's measured value, and the barrier for holes is 0.21 eV above what follows from that group's gap of the insulator. In the check's Lu₂O₃ on Si, the insulator's conduction edge over the channel's valence edge is 0.32 eV below one group's measured value, and the barrier for holes is 0.57 eV above what follows from that group's gap of the insulator. Nitrogen moves the valence edge, and this design may miss by another amount.", "percent_of_stacks_with_a_gap": 50.0, "channel_gap_ev": 1.117, "values": {"electron_barrier_ev": 1.691, "hole_barrier_ev": 1.682, "insulator_gap_ev": 4.49, "density_g_cm3": 7.505, "optical_permittivity": 4.058}, "standard_errors_of_sampling": {"electron_barrier_ev": 0.168, "hole_barrier_ev": 0.141, "insulator_gap_ev": 0.133, "density_g_cm3": 0.106, "optical_permittivity": 0.047}, "standard_deviation_between_stacks_ev": 0.368, "with_the_glass_edges_from": {"r2scan": {"electron_barrier_ev": 1.282, "hole_barrier_ev": 0.688}, "hse06": {"electron_barrier_ev": 1.504, "hole_barrier_ev": 1.321}, "dielectric_dependent_pbe0_at_rest": {"electron_barrier_ev": 1.826, "hole_barrier_ev": 1.683}}, "partly_crystallised_but_counted_with_the_rest": {"stacks": "0 of 10", "cells_of_the_glass": "0 of 6"}, "definitions": "The barrier for holes is the channel's valence edge less the insulator's, and that for electrons is the insulator's conduction edge less the channel's. By our own rule, the glass's valence edge passes over one filled level for every 20 anions, which in oxides usually puts it 0.2 to 0.7 eV under the highest, and with nitrogen can put it further. Its conduction edge passes over up to as many empty levels that are spread over fewer than ten atoms.", "run_times": ["r²SCAN and HSE06 on the channel's crystal in our DFT code (8 atoms): 26 s on 16 vCPUs (Intel Xeon).", "melt, quench and vibrations of the glass with PET-MAD, 6 runs (121 atoms): 2,492 to 4,053 s each on 4 vCPUs (AMD EPYC).", "r²SCAN relaxation of the glass in our DFT code, 6 runs (121 atoms): 238 to 1,007 s each on 16 vCPUs (AMD EPYC, Intel Xeon).", "levels of the glass in our DFT code, once with HSE06 and twice with dielectric-dependent PBE0, 6 runs (121 atoms): 530 to 794 s each on 16 vCPUs (AMD EPYC, Intel Xeon).", "melt and quench of the insulator on the channel with PET-MAD, 10 runs (240 atoms): 681 to 1,576 s each on 16 vCPUs (AMD EPYC, Intel Xeon).", "r²SCAN relaxation of the stack in our DFT code, 10 runs (240 atoms): 135 to 484 s each on 16 vCPUs (AMD EPYC, Intel Xeon)."]}